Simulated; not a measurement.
{"formula": "OsP4", "space_group": "P2_1/c", "property": "Bader charges", "method": {"name": "r²SCAN, with Bader's analysis of the density", "program": "our DFT code", "known_error": "In our tests on over 100 crystals, our DFT code's and VASP's mean charges of an element differed by 0.01 e in the median, and by about 0.3 e at most, in perchlorates, where our DFT code's match a calculation with all the electrons."}, "notes": ["A Bader charge is not an oxidation state: in a salt it's usually smaller, and in an alloy it also counts how the atoms share the space.", "Our own script averages the atoms' charges, and gives any maximum of the density on a bond between two like atoms of a non-metal or metalloid to those atoms.", "The values leave out spin–orbit coupling."], "caution": "The crystal's structure or ground state is in some doubt; see the notes after the results.", "structure": {"cell": {"a": 4.708, "b": 4.694, "c": 7.122, "beta": 99.64}, "sites": [["Os", "2a", 0, 0, 0], ["P", "4e", 0.2162, 0.19, 0.7486], ["P", "4e", 0.378, 0.6516, 0.0891]], "relaxed_in": "r²SCAN", "starting_structure": "a calculated one from the Materials Project"}, "values": {"mean_charges_e": {"Os": 0.16, "P": -0.04}, "mean_basin_volumes_Å3": {"Os": 16.9, "P": 15.2}}, "ground_state": {"method": "r²SCAN", "program": "our DFT code", "energy_above_hull_meV_per_atom": 17, "magnetic_order": "none"}, "notes_on_the_results": {"notes": ["The remaining notes are on the crystal's structure and ground state.", "The crystal lies 17 meV per atom above another structure of this formula, one from the Materials Project in space group P-1.", "At its size, the gap in r²SCAN is typically 20 to 40% too narrow, by our tests, and can be under half the real one."]}, "run_times": {"this_property": ["Our DFT code, r²SCAN single point with Bader charges (10 atoms, 224 k-points): 23 s on 4 vCPUs (AMD EPYC)."]}}